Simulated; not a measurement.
{"formula": "C8H14ClN3O4S", "space_group": "P2_1", "property": "orbital make-up of the electronic states", "method": {"name": "r²SCAN+rVV10, with Löwdin's projections of the states", "program": "our DFT code", "known_error": "In our tests on 61 crystals, our DFT code and VASP agreed within 0.05 eV on a centre and 1 point on a share nine times in ten, but another choice of orbitals often changes a share by 10 to 60% of itself, and typically moves a centre by 0.1 eV, or by 0.3 for an early metal's d and 0.7 for a metal's p."}, "notes": ["Our DFT code projects the states on free atoms' orbitals, made orthogonal by Löwdin's method, and our own script averages over energy, so counts and shares are approximate.", "A shell's centre is the mean energy of the middle 80% of its filled states, over all its element's atoms, and its marks are the means around their 10% and 90% points. Its count includes its share of the bonds, so a formally empty shell has one too.", "Energies are from the valence-band top, and states are counted down to −12 eV. A shell may have gaps between its marks, so its centre is a mean and needn't be a level. Weight in a distant band can pull a mark far out, and the centre too.", "The shares of the highest filled and the lowest empty state are means over any states that are degenerate with them. Those within 0.3 eV can differ, since a flatter band nearby can outweigh that state.", "The rest of the states lies in shells that aren't named, such as most elements' outer s, or in no orbital, as between the atoms.", "The remaining notes are on the crystal's structure and ground state.", "In a crystal of molecules, the gap in r²SCAN+rVV10 was typically 35 to 45% narrower than by G₀W₀ in our tests."], "caution": "Some of these results are doubtful; see the notes after them.", "structure": {"cell": {"a": 5.172, "b": 16.975, "c": 6.721, "beta": 98.8}, "sites": [["C", "2a", 0.0294, 0, 0.316], ["C", "2a", 0.087, 0.745, 0.4666], ["C", "2a", 0.1571, 0.9933, 0.5327], ["C", "2a", 0.1991, 0.6653, 0.1932], ["C", "2a", 0.3001, 0.7125, 0.597], ["C", "2a", 0.418, 0.0792, 0.7619], ["C", "2a", 0.451, 0.6581, 0.5213], ["C", "2a", 0.4555, 0.499, 0.1923], ["H", "2a", -0.0079, 0.94, 0.2574], ["H", "2a", 0.045, 0.3207, 0.3345], ["H", "2a", 0.0323, 0.9585, 0.6165], ["H", "2a", 0.07, 0.0795, 0.1165], ["H", "2a", 0.1092, 0.2422, 0.8231], ["H", "2a", 0.1615, 0.5282, 0.6859], ["H", "2a", 0.1363, 0.3566, 0.0383], ["H", "2a", 0.1684, 0.8555, 0.9681], ["H", "2a", 0.2279, 0.3165, 0.5814], ["H", "2a", 0.2458, 0.5025, 0.1417], ["H", "2a", 0.3396, 0.73, 0.7533], ["H", "2a", 0.3759, 0.1073, 0.8996], ["H", "2a", 0.3857, 0.1292, 0.3871], ["H", "2a", 0.451, 0.9695, 0.9223], ["O", "2a", 0.0041, 0.872, 0.8872], ["O", "2a", 0.1525, 0.645, 0.0162], ["O", "2a", 0.1856, 0.0426, 0.1978], ["O", "2a", 0.1876, 0.0703, 0.6262], ["N", "2a", 0.048, 0.7195, 0.2725], ["N", "2a", 0.0755, 0.2973, 0.4784], ["N", "2a", 0.4051, 0.6352, 0.3253], ["S", "2a", 0.4799, 0.9484, 0.5687], ["Cl", "2a", 0.4532, 0.3136, 0.8983]], "relaxed_in": "r²SCAN+rVV10", "starting_structure": "a measured one from the Crystallography Open Database"}, "values": {"filled_shells": {"C 2p": {"electrons_per_atom": 2.5, "centre_eV": -5.93, "lower_mark_eV": -9.6, "upper_mark_eV": -2.3}, "H 1s": {"electrons_per_atom": 0.6, "centre_eV": -6.44, "lower_mark_eV": -9.8, "upper_mark_eV": -2.5}, "O 2p": {"electrons_per_atom": 4.7, "centre_eV": -4.05, "lower_mark_eV": -8.2, "upper_mark_eV": -1.4}, "N 2p": {"electrons_per_atom": 3.4, "centre_eV": -5.99, "lower_mark_eV": -10.0, "upper_mark_eV": -1.4}, "S 3p": {"electrons_per_atom": 4.0, "centre_eV": -2.06, "lower_mark_eV": -6.3, "upper_mark_eV": -0.1}, "Cl 3p": {"electrons_per_atom": 5.7, "centre_eV": -1.38, "lower_mark_eV": -2.1, "upper_mark_eV": -1.2}}, "shares_within_0.3_eV_of_the_valence_band_top_percent": {"S 3p": 79, "H 1s": 7, "C 2p": 6, "O 2p": 5, "Cl 3p": 1, "N 2p": 1, "the rest": 2}, "shares_within_0.3_eV_of_the_conduction_band_bottom_percent": {"C 2p": 65, "N 2p": 28, "O 2p": 1, "H 1s": 1, "the rest": 5}, "shares_of_the_highest_filled_state_percent": {"S 3p": 78, "C 2p": 8, "H 1s": 7, "O 2p": 5, "N 2p": 1, "the rest": 2}, "shares_of_the_lowest_empty_state_percent": {"C 2p": 66, "N 2p": 27, "O 2p": 1, "H 1s": 1, "the rest": 5}}, "ground_state": {"method": "r²SCAN+rVV10", "program": "our DFT code", "energy_above_hull_meV_per_atom": 186, "magnetic_order": "none"}, "notes_on_the_results": {"notes": ["What a shell has below the lowest energy that is counted, as in the 2s bands of N, O and F, is left out, so its count can be short. That limit may run through a band here, so the marks and centres of N 2p may depend on it."]}, "run_times": {"this_property": ["Our DFT code, r²SCAN+rVV10 single point with density of states (62 atoms, 60 k-points, 396-point k-mesh for the density of states): 8.3 min on 16 vCPUs (Intel Xeon)."]}}